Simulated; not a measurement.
{"fragment": "SiF3I", "formula": "SiF3I", "face": "hexagonal MoSi₂(10-11)", "about": "Part of a network of reactions for the thermal atomic layer deposition of MoSi2 on itself. The slab was cut from the crystal at rev-vdW-DF2's lattice (a = 4.612, c = 6.600 Å), and is 6.8 Å thick, with its lowest 45% of atoms held and Si outermost. In rev-vdW-DF2 it had the lowest surface energy, by only 0.7%, of 24 endings of 6 low-index faces that aren't polar, each in its smallest cell, at chemical potentials midway between those of the film's equilibria with its two neighbouring solids. In rev-vdW-DF2's tests of this slab with Cl, CO and an adatom, a finer k-mesh than the energies' moved an energy of adsorption by up to 0.02 eV (1.5%), a wider cell (where the site was the same) by 0.02 eV (1.3%), and more held layers by 0.03 eV (2.0%), where the percentages are of those energies' mean size. The solid MoSi2 of a cycle's reactions is the usual form, against which this one's static energy is +0.028 eV an atom in rev-vdW-DF2. The film is taken to be this form of the crystal, though it may grow in another, or be amorphous.", "method": "Plane-wave PAW DFT. rev-vdW-DF2 made the structures and vibrations, from starts that learned potentials proposed, and r²SCAN+rVV10, optB88-vdW and RPBE are single points on those structures. optB88-vdW is close kin to rev-vdW-DF2, so their agreement shows little, and RPBE has no dispersion, so it binds large fragments too weakly. A star marks what is adsorbed. Each fragment is alone in its cell on a clean face, where a film that grows is crowded and rough. Energies are electronic, with no zero-point energy unless they say so. The slab is Mo18Si42, with its lowest 27 atoms held, in a cell of 1.07 nm² by 25 Å, with a dipole correction. Its k-mesh is 2×2 shifted for structures and 3×3 for energies, which are extrapolated from a Gaussian smearing of 0.2 eV. Each energy had a search for lower electronic states. rev-vdW-DF2's also tested for a magnet, and the other methods have spin only where it found one. Free molecules and solids were relaxed in rev-vdW-DF2 too, in cells and meshes of their own, and each method has one cutoff for them and the slab. Atoms count as bonded within 1.22 times the sum of their covalent radii plus 0.1 Å, and hollows of different stacking aren't told apart. Wavenumbers are with the slab held still, so by the reduced mass the stretch of a bond to one of its atoms is too low, by up to about half where that atom is much the lighter.", "search": "The learned potential PET-MAD relaxed 112 starts, which were made by bringing the free molecule down onto the face, so a form that lies behind a barrier isn't among them. It then tried 96 changes to the lowest. Another learned potential relaxed 144 more starts. DFT relaxed 5 of the proposed structures.", "known_errors": ["Against 9 binding energies of H, O and small molecules on Ru, Rh and Ir, derived from measurements, the mean absolute error was 0.33 eV (29% of the mean size) in rev-vdW-DF2, 0.49 (43%) in r²SCAN+rVV10, 0.33 (29%) in optB88-vdW and 0.29 (25%) in RPBE. In rev-vdW-DF2, all of them were too strong. RPBE's error is mostly that of NH₃ and two alkanes, which it binds too weakly or not at all. In rev-vdW-DF2, 7 differences between them of over 0.2 eV (0.61 on average) were 25% off, and 100% had the right sign. So rev-vdW-DF2 missed our pass mark (0.2 eV and 25%, with differences under 50% off and 85% right in sign). Trends between faces are barely tested. No measured case had a halogen, a precursor or a large ligand, or was on Mo or a compound.", "A random 75 early fragments were searched again, about three times as hard and from another seed. In rev-vdW-DF2 that found a state over 0.1 eV lower (3% of a mean formation energy) in 6 of them, by at most 0.8 eV. The larger ones among them had had about 50 to 65 starts on PET-MAD, where later ones have 112."], "adsorption_energy_eV": {"reaction": "SiF3I(g) → SiF3I*", "rev-vdW-DF2": -0.36, "r²SCAN+rVV10": -0.38, "optB88-vdW": -0.44, "RPBE": 0.16, "range": "0.60 eV, 179% of their mean size (0.08 eV without RPBE)", "signs": "differ, but only by RPBE's"}, "formation_energy_eV": {"reaction": "3 HF(g) + SiH4(g) + HI(g) → SiF3I* + 4 H2(g)", "rev-vdW-DF2": -4.78, "r²SCAN+rVV10": -5.11, "optB88-vdW": -5.04, "RPBE": -3.82, "range": "1.29 eV, 28% of their mean size (0.33 eV without RPBE)", "signs": "agree"}, "desorption": {"about": "Whole, by detailed balance with an ideal gas, assuming that every collision sticks with no barrier, on 15 sites a nm². It may react sooner. The adsorbate's atoms vibrate harmonically on a rigid slab, with imaginary modes and those under 50 cm⁻¹ raised to that, which understates the entropy of what is loosely bound.", "°C": [200, 300, 400], "rev-vdW-DF2_zero_point_change_on_adsorbing_eV": 0.02, "free_energy_of_adsorption_at_10_Pa_eV": {"rev-vdW-DF2": [0.87, 1.11, 1.35], "r²SCAN+rVV10": [0.85, 1.09, 1.32], "optB88-vdW": [0.78, 1.02, 1.26]}, "log10_rate_constant_per_s": {"rev-vdW-DF2": [13.0, 13.5, 13.8], "r²SCAN+rVV10": [12.8, 13.3, 13.6], "optB88-vdW": [12.1, 12.7, 13.1], "range": [0.9, 0.8, 0.7]}, "unbound_at_this_structure_or_too_weakly_bound_for_a_rate_in": ["RPBE"]}, "in_rev-vdW-DF2": {"bonded": "no bond to the slab", "bonds_to_the_slab_Å": "none, and the nearest contact is 3.64 Å", "own_bonds_Å": {"F1–Si2": 1.58, "Si2–F3": 1.58, "Si2–F4": 1.58, "Si2–I5": 2.41}, "bader_charge_e": -0.03, "bader_charges_e": {"F1": -0.84, "Si2": 3.01, "F3": -0.85, "F4": -0.84, "I5": -0.5}, "work_function_eV": {"clean": 5.07, "with_it": 5.14}, "largest_move_of_a_slab_atom_Å": 0.01, "wavenumbers_cm-1": "9 13 17 27 28 30 166 168 226 302 308 446 805 941 947", "poses_and_their_eV_above_it_on_the_structures_mesh": [["no bond to the slab", 0.0], ["no bond to the slab", 0.03]], "structure_Å": "F1 0.00 0.00 5.28; Si2 -0.33 -0.15 3.74; F3 0.99 -0.60 2.99; F4 -1.40 -1.31 3.58; I5 -1.18 1.92 2.83"}, "run_times": ["a search for a fragment's poses with the learned potential PET-MAD (65 atoms): 553 s on 16 vCPUs (Intel Xeon).", "relaxations with a learned potential, and not DFT (65 atoms): 9 s on one shared H100.", "rev-vdW-DF2 relaxation of a slab, 6 runs (60 to 65 atoms): 35 to 285 s each on 16 vCPUs (AMD EPYC, Intel Xeon).", "rev-vdW-DF2 single point on a slab, with a search for lower electronic states, 3 runs (60 to 65 atoms): 21 to 166 s each on 16 vCPUs (AMD EPYC, Intel Xeon).", "r²SCAN+rVV10 single point on a slab, with a search for lower electronic states, 2 runs (60 to 65 atoms): 80 to 94 s each on 16 vCPUs (AMD EPYC, Intel Xeon).", "optB88-vdW single point on a slab, with a search for lower electronic states, 2 runs (60 to 65 atoms): 38 to 40 s each on 16 vCPUs (Intel Xeon).", "RPBE single point on a slab, with a search for lower electronic states, 2 runs (60 to 65 atoms): 21 to 33 s each on 16 vCPUs (AMD EPYC, Intel Xeon).", "rev-vdW-DF2 force constants of an adsorbate by finite differences in the DFT code (65 atoms): 566 s on 16 vCPUs (Intel Xeon)."]}